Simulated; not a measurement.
{"formula": "LaAg2SnGe", "space_group": "I4mm", "property": "Bader charges", "method": {"name": "r²SCAN, with Bader's analysis of the density", "program": "our DFT code", "known_error": "In our tests on over 100 crystals, our DFT code's and VASP's mean charges of an element differed by 0.01 e in the median, and by about 0.3 e at most, in perchlorates, where our DFT code's match a calculation with all the electrons."}, "notes": ["A Bader charge is not an oxidation state: in a salt it's usually smaller, and in an alloy it also counts how the atoms share the space.", "Our own script averages the atoms' charges, and gives any maximum of the density on a bond between two like atoms of a non-metal or metalloid to those atoms.", "Electrons between the atoms, as in an electride, count as an atom's unless the density has a maximum there.", "The values leave out spin–orbit coupling."], "values": {"mean_charges_e": {"La": 1.54, "Ag": -0.31, "Sn": -0.35, "Ge": -0.56}, "mean_basin_volumes_Å3": {"La": 24.0, "Ag": 21.0, "Sn": 26.0, "Ge": 21.8}}, "structure": {"cell": {"a": 4.464, "c": 11.438}, "sites": [["La", "2a", 0, 0, 0], ["Ag", "4b", 0, 0.5, 0.2339], ["Sn", "2a", 0, 0, 0.3779], ["Ge", "2a", 0, 0, 0.608]], "relaxed_in": "r²SCAN", "starting_structure": "a calculated one from the Open Quantum Materials Database"}, "ground_state": {"method": "r²SCAN", "program": "our DFT code", "energy_above_hull_meV_per_atom": 11, "magnetic_order": "none"}, "run_times": {"this_property": ["Our DFT code, r²SCAN single point with Bader charges (5 atoms, 864 k-points): 20 s on 4 vCPUs (AMD EPYC)."]}}